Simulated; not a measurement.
{"formula": "TlBr", "space_group": "Pm-3m", "property": "sound speeds, the Debye temperature, and rough estimates of the thermal conductivity", "method": {"name": "Christoffel's equation for sound, starting from the crystal as relaxed in BEEF-vdW", "program": "VASP 6.6.1", "run_in": "BEEF-vdW", "by_quantity": ["Debye temperature, longitudinal speed of sound, transverse speed of sound: BEEF-vdW, from the elastic constants"], "in_general": "The elastic constants, from strained cells in the ground state's own method, give the speeds and the Debye temperature. Cahill's model gives the conductivity of a glass, and Slack's formula a rough one for the crystal, with no scattering calculated and the anharmonicity guessed from Poisson's ratio. In our test on 51 measured crystals, with r²SCAN's elastic constants, Slack's was typically off by a factor of 2.6, either way. The ground state's own program gives the stresses. Our own scripts fit the elastic constants to them, and apply the published formulas."}, "structure": {"cell": {"a": 4.114}, "sites": [["Tl", "1a", 0, 0, 0], ["Br", "1b", 0.5, 0.5, 0.5]], "relaxed_in": "BEEF-vdW", "starting_structure": "a measured one from the Crystallography Open Database"}, "values": {"longitudinal_sound_speed_of_a_polycrystal_in_km/s": 1.95, "shear_sound_speed_of_a_polycrystal_in_km/s": 1.04, "Debye_mean_of_the_sound_speeds_in_km/s": 1.14, "highest_sound_speed_in_any_direction_in_km/s": 2.18, "lowest_sound_speed_in_any_direction_in_km/s": 0.87, "acoustic_impedance_of_a_polycrystal_in_MRayl": 13.2, "Debye_temperature_from_the_elastic_constants_in_K": 104, "least_lattice_thermal_conductivity_at_300_K_by_Cahill's_model_in_W/(m_K)": 0.21, "lattice_thermal_conductivity_at_300_K_by_Slack's_formula_in_W/(m_K)": 1.0}, "notes_on_the_results": {"notes": ["Sound, from the elastic constants by VASP's BEEF-vdW: in a polycrystal 1.95 km/s lengthwise and 1.04 in shear, from a bulk modulus of 16.1 GPa, a shear modulus of 7.3 GPa and a density of 6.78 g/cm³. Its acoustic impedance is 13.2 MRayl.", "The three waves' speeds in km/s are 2.18, 0.87 and 0.87 along a. Over all directions they range from 0.87 to 2.18.", "Debye temperature: 104 K, from a mean speed of 1.14 km/s, which is over the single crystal's directions and weights the slowest waves most.", "Cahill's model gives 0.21 W/(m K) at 300 K for the conductivity that its lattice would have as a glass, which is roughly the least that it could have.", "Slack's formula gives 1 W/(m K) at 300 K, for 2 atoms in the primitive cell and a Grüneisen parameter of 1.79, which is only guessed from Poisson's ratio, 0.30. No scattering of phonons was calculated."]}, "run_times": {"this_calculation": ["The learned potential PET-OMat, finite-difference Hessian to precondition DFT's relaxation, 2 runs (2 atoms): 1 s each on 4 vCPUs (AMD EPYC).", "VASP, BEEF-vdW relaxation in a fixed cell for the elastic constants, 2 runs (2 atoms, 256 k-points, 1 step): 20 to 24 s each on 16 vCPUs (AMD EPYC).", "Together these used 12 vCPU-minutes."]}}